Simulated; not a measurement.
{"formula": "Fe7Ni2", "space_group": "P-3m1", "property": "plasma frequency and Fermi velocity", "method": {"name": "r²SCAN", "program": "The DFT code and BoltzTraP2 26.3.1", "known_error": "In our tests on 28 metals, its plasma frequencies missed the measured ones by 13% in the median and were mostly too high, most of all in the magnets Fe and FeSn, at 1.7 and 2.6 times the measured."}, "notes": ["BoltzTraP2 interpolated the bands from 4712 irreducible k-points. The sums over the Fermi surface are at 300 K, without spin–orbit coupling. The plasma frequency is Drude's, unscreened. All electrons are taken to have one mean free path λ, which isn't calculated. Correlations that make electrons heavier are left out.", "These are the figures of the magnetic order that is given, and can change much with that order.", "The remaining notes are on the crystal's structure and ground state.", "r²SCAN puts the magnetic metals Cr, Fe and Co too low in energy beside many of their compounds, so one that has been made can seem unstable, most of all where that element is among its competing phases.", "r²SCAN can give a metal moments that are too large, or that the real one lacks, and can choose the wrong order."], "values": {"plasma_frequency_eV": 6.35, "rms_fermi_velocity_1e5_m_per_s": 5.64, "resistivity_times_mean_free_path_1e-16_ohm_m2": 9.76, "lowest_plasma_frequency_eV": 6.25, "highest_plasma_frequency_eV": 6.54, "resistivity_times_mean_free_path_along_best_axis_1e-16_ohm_m2": 8.22, "resistivity_times_mean_free_path_along_worst_axis_1e-16_ohm_m2": 10.8, "spin_polarisation_of_current_percent": 80}, "structure": {"cell": {"a": 4.035, "c": 7.409}, "sites": [["Fe", "1a", 0, 0, 0], ["Fe", "2c", 0, 0, 0.3336], ["Fe", "2d", "1/3", "2/3", 0.1104], ["Fe", "2d", "1/3", "2/3", 0.4446], ["Ni", "2d", "1/3", "2/3", 0.7794]], "relaxed_in": "r²SCAN", "starting_structure": "a calculated one from the Open Quantum Materials Database"}, "ground_state": {"method": "r²SCAN", "program": "dft", "energy_above_hull_meV_per_atom": 24, "magnetic_order": "ferromagnetic"}, "notes_on_the_results": {"notes": ["The plasma frequency is 6.25 eV in the ab plane and 6.54 along c, with a root mean square of 6.35.", "The resistivity times λ is 10.8 × 10⁻¹⁶ Ω m² in the ab plane and 8.22 along c, with a harmonic mean of 9.76.", "The mean plasma frequency is 6.03 eV for the majority spin and 1.99 eV for the minority spin, which add in squares. In these sums the two spins have 0.14 and 0.42 states per eV and atom, with root-mean-square velocities of 10.8 and 2.04 × 10⁵ m/s. With one relaxation time, the current's spin polarisation is 80%, in favour of the majority spin."]}, "run_times": {"this_property": ["r²SCAN single point with band energies, 25 runs (9 atoms, 1,029 k-points, spin-polarised): from 19 s (bands at 392 k-points) to 37 s (bands at 320 k-points) on 16 vCPUs (AMD EPYC), summing to 9.9 min.", "BoltzTraP2, band interpolation and Boltzmann transport, 4 runs (9 atoms, 12 bands): from 29 s (234 irreducible k-points) to 46 s (1,700 irreducible k-points) on 4 vCPUs (AMD EPYC), summing to 2.3 min.", "BoltzTraP2, band interpolation and Boltzmann transport (9 atoms, 12 bands, 4,712 irreducible k-points): 2.5 min on 32 vCPUs (AMD EPYC).", "Together these used 4.1 vCPU-hours."]}}